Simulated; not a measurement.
{"formula": "SrCaPdSi3", "space_group": "Fmmm", "property": "electric field gradients and quadrupole couplings", "method": {"name": "r²SCAN", "program": "our DFT code", "known_error": "In our tests on 74 crystals, 83 quadrupole couplings of various elements lay typically 10% from the measured ones, and within 25% four times in five, though small ones can be far off."}, "notes": ["The gradients are for atoms at rest. Vzz is the tensor's principal value of largest size. A coupling is the size of eQVzz/h, for the isotope's tabulated quadrupole moment Q (Stone, IAEA, INDC(NDS)-0833, 2021). A site's number counts its element's sites in the structure's order.", "The gradient at Pd is what is left of large parts that cancel. In our repeats of gradients over 0.3 × 10²¹ V/m² that passed our other checks, our DFT code's and VASP's sizes differed by over a quarter at 3 of 36 sites of Pd and 12 of 55 of Pt."], "caution": "Some of these results are doubtful; see the notes after them.", "structure": {"cell": {"a": 8.245, "b": 8.919, "c": 14.353}, "sites": [["Sr", "8f", 0.25, 0.25, 0.25], ["Ca", "8h", 0, 0.2468, 0], ["Pd", "8i", 0, 0, 0.1658], ["Si", "8i", 0, 0, 0.3358], ["Si", "16n", 0.2488, 0, 0.4187]], "relaxed_in": "r²SCAN", "starting_structure": "a calculated one from the Open Quantum Materials Database"}, "values": {"sites": {"Sr": {"Vzz_1e21_V_per_m2": -2.8, "asymmetry": 0.69, "isotope": "87Sr", "quadrupole_coupling_size_MHz": 20.7, "highest_NQR_line_MHz": 3.31}, "Ca": {"Vzz_1e21_V_per_m2": 0.76, "asymmetry": 0.83, "Vzz_axis": "along a", "isotope": "43Ca", "quadrupole_coupling_size_MHz": 0.749, "highest_NQR_line_MHz": 0.149}, "Pd": {"Vzz_1e21_V_per_m2": 15.2, "asymmetry": 0.02, "isotope": "105Pd", "quadrupole_coupling_size_MHz": 243, "highest_NQR_line_MHz": 72.9}, "Si1": {"Vzz_1e21_V_per_m2": -1.83, "asymmetry": 0.1}, "Si2": {"Vzz_1e21_V_per_m2": -2.23, "asymmetry": 0.48}}}, "ground_state": {"method": "r²SCAN", "program": "our DFT code", "energy_above_hull_meV_per_atom": 18, "magnetic_order": "none"}, "notes_on_the_results": {"notes": ["At Sr, Pd, Si1 and Si2, a coarser mesh of k-points may change the gradient by up to a quarter, or by 0.04 × 10²¹ V/m² where it is small.", "Where the asymmetry is near 1, Vzz's sign and axis say little."]}, "run_times": {"this_property": ["Our DFT code, r²SCAN single point with electric field gradients, 2 runs (12 atoms): 6 s (360 k-points) and 14 s (768 k-points) on 16 vCPUs (Intel Xeon)."]}}